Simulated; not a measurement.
{"formula": "Y5Zn4Ga", "space_group": "P4/mmm", "property": "orbital make-up of the electronic states", "method": {"name": "r²SCAN, with Löwdin's projections of the states", "program": "our DFT code", "known_error": "In our tests on 61 crystals, our DFT code and VASP agreed within 0.05 eV on a centre and 1 point on a share nine times in ten, but another choice of orbitals often changes a share by 10 to 60% of itself, and typically moves a centre by 0.1 eV, or by 0.3 for an early metal's d and 0.7 for a metal's p."}, "notes": ["Our DFT code projects the states on free atoms' orbitals, made orthogonal by Löwdin's method, and our own script averages over energy, so counts and shares are approximate.", "A shell's centre is the mean energy of the middle 80% of its filled states, over all its element's atoms, and its marks are the means around their 10% and 90% points. Its count includes its share of the bonds, so a formally empty shell has one too.", "In our tests against measurement (in arXiv:1505.05245 and arXiv:2007.11150), r²SCAN put the d states of Zn and Cd 1.6 to 3.2 eV too high.", "Energies are from the Fermi level, and states are counted down to −17 eV. A shell may have gaps between its marks, so its centre is a mean and needn't be a level. Weight in a distant band can pull a mark far out, and the centre too.", "Densities of states are of both spins, and are converged to about 5%, except beside narrow peaks and in dips. Those at the Fermi level are averaged over about 0.1 eV, so beside a steep edge they take in its tail.", "The rest of the states lies in shells that aren't named, such as most elements' outer s, or in no orbital, as between the atoms. Most metals' empty p shells aren't projected on, so their neighbours' counts and shares take in part of that weight.", "The d shell of Y is wide enough to take in part of the neighbours' states, so its weight in the filled states and at the Fermi level can be too high."], "values": {"filled_shells": {"Y 4d": {"electrons_per_atom": 2.4, "centre_eV": -1.78, "lower_mark_eV": -5.0, "upper_mark_eV": -0.2}, "Zn 3d": {"electrons_per_atom": 9.9, "centre_eV": -7.19, "lower_mark_eV": -7.3, "upper_mark_eV": -7.1}, "Ga 4s": {"electrons_per_atom": 1.2, "centre_eV": -6.33, "lower_mark_eV": -7.7, "upper_mark_eV": -3.8}, "Ga 4p": {"electrons_per_atom": 2.4, "centre_eV": -1.91, "lower_mark_eV": -4.7, "upper_mark_eV": -0.5}}, "states_at_the_fermi_level_per_eV_per_atom": 0.82, "mean_states_per_eV_per_atom_in_ranges_from_the_fermi_level": {"−1.5 to 0 eV": 0.67, "−0.3 to 0 eV": 0.74, "0 to 0.3 eV": 0.75, "0 to 1.5 eV": 0.7}, "shares_at_the_fermi_level_percent": {"Y 4d": 78, "Ga 4p": 3, "Zn 3d": 1, "Ga 4s": 1, "the rest": 17}, "states_at_the_fermi_level_per_eV_per_atom_of_its_element": {"Y 4d": 1.27, "Zn 3d": 0.023, "Ga 4s": 0.044, "Ga 4p": 0.28}}, "structure": {"cell": {"a": 3.564, "c": 17.866}, "sites": [["Y", "1a", 0, 0, 0], ["Y", "2g", 0, 0, 0.1997], ["Y", "2g", 0, 0, 0.3991], ["Zn", "2h", 0.5, 0.5, 0.1004], ["Zn", "2h", 0.5, 0.5, 0.2982], ["Ga", "1d", 0.5, 0.5, 0.5]], "relaxed_in": "r²SCAN", "starting_structure": "a calculated one from the Alexandria database"}, "ground_state": {"method": "r²SCAN", "program": "our DFT code", "energy_above_hull_meV_per_atom": 17, "magnetic_order": "none"}, "notes_on_the_results": {"notes": ["Within 1.5 eV of the Fermi level the density of states, per eV and atom and averaged over about 0.1 eV, is highest (1.32) at +1.45 eV. Within 1.5 eV of the Fermi level it is lowest (0.24) at +0.80 eV."]}, "run_times": {"this_property": ["Our DFT code, r²SCAN single point with density of states (10 atoms, 300 k-points, 1,296-point k-mesh for the density of states): 18 s on 16 vCPUs (AMD EPYC)."]}}